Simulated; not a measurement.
{"molecule": "PEt3", "what": "The cross section and rate for the ionisation of triethylphosphine by electrons, with its polarisability, in the gas", "formula": "C6H15P", "ligands": {"Et": "ethyl"}, "about": "Each species is calculated as one molecule in vacuum, in its lowest form found. Molecules are chosen to fill series, and some have never been made.", "series": ["The ions of MEt3, in the gas", "The ions of PX3, in the gas", "The ions of PH₃₋ₙEtₙ, in the gas", "The ions of PEtₙ, in the gas"], "method": {"structure": "The lowest form found of the neutral, a singlet, from starts that the learned potential OrbMol-v2 proposed. It was relaxed in ωB97X-D3(BJ), in PySCF.", "cross_section": "The binary-encounter-Bethe (BEB) model of Kim and Rudd (Phys. Rev. A 50, 3954), a formula with no fitted constant, on the binding and kinetic energies of Hartree–Fock orbitals from PySCF 2.15.1. Those are in def2-TZVP. The level with the largest share (96%) of the orbital that ωB97X-D3(BJ)'s ion lacks is moved to ωB97M-V's vertical ionisation energy, as is any that lies above that, and the others keep Hartree–Fock's energies, which are often too deep. The rates depend strongly on those levels, so they're rougher than the peak. It's the total over all the ions that a collision gives, but leaves out excitation followed by autoionisation. Orbitals of like energies are listed together. Atoms beyond Ne have that basis uncontracted, and SBKJC core potentials, after Huo and Kim (Chem. Phys. Lett. 319, 576). Ionisation from those cores is left out.", "on_G₀W₀'s_levels": "The same sum, on ωB97X-D3(BJ)'s orbitals in that basis, with their binding energies from PySCF's G₀W₀ (density-fitted, by analytic continuation), and with no level moved. Each estimates a band of the photoelectron spectrum, without spin–orbit coupling, though beyond about 20 eV a real band often breaks up into satellites. Levels that DFT puts deeper than 40 eV only keep DFT's energies, and are marked so. A level's make-up is Löwdin's, in the free atoms' orbitals.", "dipole_and_polarisability": "ωB97M-V without its VV10 term, in PySCF, with all electrons in x2c-TZVPPall and diffuse functions. The polarisability is the electronic part alone, from the dipole in small static fields."}, "checks_against_measurements": ["On 13 measured peak cross sections of main-group molecules (etchants, CO2 and halides of Si, Ga, Ge and Sn), BEB on Hartree–Fock's levels is off by a mean of 1.54 Å² (20.6%), and it misses the limits that were set beforehand (20% in values, 50% in their differences, and 85% of those with the right sign). Its mean signed error is -9.8%, and its largest is 3.71 Å². Its differences between related molecules are 38% off, and 10 of the 11 that are clearly not zero have the right sign. On those 13, BEB on G₀W₀'s levels is off by 22.7%, and misses the limits too. On 7 more (alcohols, oxides of nitrogen and C2H2), which are too few to judge, the two are off by 12.5% and 20.6%, or 16.1% and 19.5% with a rough value for SiMe4.", "The rates, and the cross sections away from the peak, aren't checked.", "On 240 measured photoelectron bands up to 20 eV, of 50 small closed-shell molecules with no metal (matched in order), G₀W₀ is off by a mean of 0.24 eV (1.6%) and at most 1.0 eV, which passes the limit of 3% that was set beforehand. On 58 measured first bands of closed shells, many with heavy atoms, G₀W₀ is off by a mean of 0.15 eV (1.3%) and at most 0.5 eV, which passes the limit of 3% that was set beforehand. Radicals' aren't checked.", "On 16 measured polarisabilities (of hydrides, halides, three metallocenes and OsO4), ωB97M-V is off by a mean of 0.31 Å³ (3.6%), which passes the limit of 6% that was set beforehand, as do its trends. It had no case like this one, so this counts as unchecked."], "vertical_ionisation_energy_eV": {"ωB97M-V": 8.26, "PBE0-D3(BJ)": 8.08, "r²SCAN-D4": 8.02, "B2GP-PLYP-D3(BJ)": 8.19, "CCSD(T)": 8.33}, "Hartree–Fock_orbitals_[binding_eV,kinetic_eV,electrons]": [[8.8, 19.6, 2, "moved to the ionisation energy"], [11.5, 30.9, 4], [13.2, 28.6, 4], [13.7, 28.5, 2], [14.0, 30.5, 6], [14.7, 27.7, 2], [16.0, 24.8, 4], [16.6, 23.9, 6], [19.2, 22.3, 2], [22.6, 33.6, 4], [24.2, 29.5, 2], [27.6, 34.7, 4], [28.8, 28.9, 2], [305.3, 435.9, 12]], "BEB_cross_section_Å²": {"10 eV": 0.49, "12 eV": 1.11, "15 eV": 2.85, "20 eV": 7.3, "30 eV": 13.9, "50 eV": 19.2, "70 eV": 20.2, "100 eV": 19.5, "200 eV": 15.2, "500 eV": 8.77, "1000 eV": 5.28}, "its_peak": {"eV": 71, "Å²": 20.2}, "BEB_rate_coefficient_for_Maxwellian_electrons_m³_per_s": {"kT = 2 eV": {"value": 6.6e-16, "with_the_methods'_highest_and_lowest_ionisation_energies": [6.4e-16, 7.5e-16]}, "kT = 3 eV": {"value": 4.5e-15, "with_the_methods'_highest_and_lowest_ionisation_energies": [4.4e-15, 4.9e-15]}, "kT = 5 eV": {"value": 2.7e-14, "with_the_methods'_highest_and_lowest_ionisation_energies": [2.7e-14, 2.8e-14]}, "kT = 10 eV": {"value": 1.4e-13, "with_the_methods'_highest_and_lowest_ionisation_energies": [1.4e-13, 1.4e-13]}}, "on_G₀W₀'s_levels": {"G₀W₀_levels_[binding_eV,kinetic_eV,electrons,make-up]": [[8.5, 20.4, 2, "64% P 3p"], [10.8, 31.5, 4, "58% C 2p, 20% H 1s"], [12.5, 29.2, 4, "53% C 2p, 44% H 1s"], [12.9, 28.6, 2, "56% C 2p, 41% H 1s"], [13.1, 31.1, 6, "69% C 2p, 26% H 1s"], [13.8, 28.5, 2, "62% C 2p, 31% H 1s"], [14.9, 25.3, 4, "66% C 2p, 25% H 1s"], [15.4, 24.4, 6, "65% C 2p, 28% H 1s"], [17.3, 23.2, 2, "47% C 2p, 22% P 3s"], [20.2, 34.5, 4, "39% C 2s, 35% H 1s"], [21.4, 30.1, 2, "35% C 2s, 26% H 1s"], [24.1, 35.6, 4, "60% C 2s, 27% H 1s"], [24.8, 28.7, 2, "53% C 2s, 23% H 1s"], [279.4, 435.5, 12, "99% C 1s", "DFT's"]], "BEB_cross_section_Å²": {"10 eV": 0.4, "12 eV": 1.16, "15 eV": 3.47, "20 eV": 8.7, "30 eV": 16.1, "50 eV": 21.6, "70 eV": 22.5, "100 eV": 21.5, "200 eV": 16.6, "500 eV": 9.54, "1000 eV": 5.73}, "its_peak": {"eV": 68, "Å²": 22.5}, "BEB_rate_coefficient_for_Maxwellian_electrons_m³_per_s": {"kT = 2 eV": 7e-16, "kT = 3 eV": 5.1e-15, "kT = 5 eV": 3.2e-14, "kT = 10 eV": 1.6e-13}, "agreement": "Its first level, at 8.46 eV, is 2% above ωB97M-V's vertical ionisation energy. Its peak is 11% above that on Hartree–Fock's levels, and its rate at kT = 3 eV is 14% above theirs."}, "in_ωB97M-V": {"dipole_moment_D": 1.24, "mean_polarisability_Å³": 15.7}, "atoms_in_ωB97X-D3(BJ)_Å": "P 0.000 0.000 0.000; C 1.641 -0.378 -2.262; C 1.178 -1.045 -0.965; H 0.800 -0.209 -2.954; H 2.381 -1.000 -2.790; H 2.103 0.601 -2.058; H 0.719 -2.028 -1.170; H 2.047 -1.229 -0.314; C 0.803 -1.170 2.436; C -0.336 -1.137 1.416; H 1.734 -1.559 1.994; H 0.554 -1.814 3.295; H 1.017 -0.160 2.821; H -1.257 -0.776 1.902; H -0.553 -2.150 1.035; C -2.750 0.462 -0.413; C -1.537 -0.270 -0.987; H -3.008 0.094 0.593; H -3.639 0.327 -1.050; H -2.555 1.543 -0.328; H -1.736 -1.352 -1.076; H -1.330 0.100 -2.005", "run_times": ["ωB97X-D3(BJ) relaxations of a neutral species, with its vibrations, and its single points in four functionals and with spin–orbit coupling, and its ions at that structure, its Hartree–Fock orbitals and its dipole in small fields, in PySCF (22 atoms): 538 s on 8 vCPUs (AMD EPYC).", "ωB97X-D3(BJ) single points of a neutral and its cation, with the neutral's Hartree–Fock orbitals and G0W0 levels, in PySCF (22 atoms): 90 s on 8 vCPUs (AMD EPYC)."]}